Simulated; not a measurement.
{"formula": "LaCu2Ga5", "space_group": "Immm", "property": "electric field gradients and quadrupole couplings", "method": {"name": "r²SCAN", "program": "dft", "known_error": "In our tests on 74 crystals, 83 quadrupole couplings of various elements lay typically 10% from the measured ones, and within 25% four times in five, though small ones can be far off."}, "notes": ["The gradients are for atoms at rest. Vzz is the tensor's principal value of largest size. A coupling is the size of eQVzz/h, for the isotope's tabulated quadrupole moment Q (Stone, IAEA, INDC(NDS)-0833, 2021). A site's number counts its element's sites in the structure's order."], "caution": "Some of these results are doubtful; see the notes after them.", "values": {"sites": {"La": {"Vzz_1e21_V_per_m2": -4.27, "asymmetry": 0.97, "isotope": "139La", "quadrupole_coupling_size_MHz": 21.3, "highest_NQR_line_MHz": 4.09}, "Cu": {"Vzz_1e21_V_per_m2": 0.99, "asymmetry": 0.24, "Vzz_axis": "along a", "isotope": "63Cu", "quadrupole_coupling_size_MHz": 5.26, "highest_NQR_line_MHz": 2.66}, "Ga1": {"Vzz_1e21_V_per_m2": -6.42, "asymmetry": 0.93, "isotope": "69Ga", "quadrupole_coupling_size_MHz": 26.6, "highest_NQR_line_MHz": 15.1}, "Ga2": {"Vzz_1e21_V_per_m2": -6.12, "asymmetry": 0.37, "isotope": "69Ga", "quadrupole_coupling_size_MHz": 25.3, "highest_NQR_line_MHz": 13.0}}}, "structure": {"cell": {"a": 4.062, "b": 6.992, "c": 9.84}, "sites": [["La", "2a", 0, 0, 0], ["Cu", "4j", 0.5, 0, 0.2584], ["Ga", "2d", 0.5, 0, 0.5], ["Ga", "8l", 0, 0.1901, 0.3515]], "relaxed_in": "r²SCAN", "starting_structure": "a calculated one from the Alexandria database"}, "ground_state": {"method": "r²SCAN", "program": "dft", "energy_above_hull_meV_per_atom": 49, "magnetic_order": "none"}, "notes_on_the_results": {"notes": ["By Löwdin's projections, Cu's d orbitals hold 9.68 electrons, and dxy + dx²−y² − (dxz + dyz)/2 − dz² is 0.00, with z along the axis of Vzz. These counts move charge from anions to cations, so they compare only between sites with like neighbours, and to about 0.03 electron. A positive imbalance makes Vzz more positive, but uneven p orbitals, which aren't counted, often outweigh it.", "At La, Ga1 and Ga2, a coarser mesh of k-points may change the gradient by up to a quarter, or by 0.04 × 10²¹ V/m² where it is small.", "Where the asymmetry is near 1, Vzz's sign and axis say little."]}, "run_times": {"this_property": ["r²SCAN single point with electric field gradients, 2 runs (8 atoms): 15 s (1,536 k-points) and 21 s (2,880 k-points) on 16 vCPUs (AMD EPYC).", "r²SCAN single point (8 atoms, 640 k-points): 40 s on 4 vCPUs (AMD EPYC).", "Together these used 12 vCPU-minutes."]}}